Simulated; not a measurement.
{"formula": "Ba0.65Ca0.35MoO4", "space_group": "I4_1/a", "property": "random alloy", "of": {"alloy": "Ba1-xCaxMoO4", "x": 0.35}, "method": {"name": "r²SCAN on a special quasirandom cell of 120 atoms, at 0 K and without the entropy of mixing; the gap is HSE06's without spin–orbit coupling, self-consistent on one k-point, plus what a dense mesh adds in the end members, and with degenerate band edges averaged", "program": "The DFT code, and icet 4.0 for the arrangement", "known_error": "In our tests on 35 oxides of early transition metals to which it gave over 4 eV, HSE06's gap was always wider than the measured one, mostly an edge of absorption, by 1.0 eV on average; in 15 alloys, mostly of tetrahedral semiconductors, its bowing was 0.2 eV off on average."}, "notes": ["A point with no name holds a band edge of an end member, and in the alloy may lie on a valley's slope.", "In our tests two codes' mixing energies differed by up to 1.3 meV per atom, which here would be 0.03 eV in the interaction parameter.", "The distances are means over each shared site's 8 nearest atoms.", "The formation energy is relative to bcc Ba, fcc Ca, bcc Mo and O₂ molecules.", "Coordinates of k are in the reciprocal axes of the conventional cell."], "values": {"band_gap_eV": 5.3, "band_gap_with_spin_orbit_eV": 5.3, "gap_type": "direct", "valence_top_at": "Γ", "conduction_bottom_at": "Γ", "gaps_to_the_conduction_edge_at_other_points_eV": {"near k = (0.38, 0.36, 1)": 5.49}, "bowing_at_this_x_eV": 0.19, "end_members_gaps_in_this_structure_eV": {"BaMoO4": 5.59, "CaMoO4": 4.88}, "mixing_energy_meV_per_atom": 21.3, "interaction_parameter_eV_per_shared_site": 0.561, "formation_energy_eV_per_atom": -2.738, "density_g_per_cm3": 4.73, "volume_Å3_per_atom": 15.4, "volume_above_vegards_law_percent": 0.3, "mean_nearest_neighbour_distances_Å": {"Ba–O": 2.73, "Ca–O": 2.54}}, "structure": {"origin_choice": 2, "cell": {"a": 5.474, "c": 12.339}, "sites": [[{"Ba": 0.65, "Ca": 0.35}, "4a", 0, 0.25, 0.125], ["Mo", "4b", 0, 0.25, 0.625], ["O", "16f", 0.1316, 0.0153, 0.7046]], "relaxed_in": "r²SCAN", "starting_structure": "one between the relaxed BaMoO4 and CaMoO4, both begun in the structure of BaMoO4, which is a measured one from the Crystallography Open Database"}, "ground_state": {"method": "r²SCAN", "program": "dft", "energy_above_hull_meV_per_atom": 21}, "notes_on_the_results": {"notes": ["The structure is the supercell's average, in BaMoO4's symmetry, and the atoms lie up to 0.32 Å from its sites. A learned potential took the relaxation's first steps, and DFT finished it."]}, "run_times": {"this_property": ["r²SCAN single point, 2 runs (12 atoms): 10 s (4×4×4 k-mesh, spin-polarised) and 10 s (200 k-points) on 4 vCPUs (Intel Xeon).", "r²SCAN relaxation (12 atoms, 4×4×4 k-mesh, 5 steps): 11 s on 4 vCPUs (Intel Xeon).", "r²SCAN single point with band energies, 2 runs (12 atoms, 4×4×4 k-mesh): 8 s (bands at 3 k-points) and 12 s (bands at 44 k-points) on 4 vCPUs (Intel Xeon).", "The learned potential PET-MAD, first guess at the structure, which DFT may not use (12 atoms): 10 s on 4 vCPUs (AMD EPYC).", "r²SCAN single point, 5 runs (12 atoms): from 5 s (75 k-points, spin-polarised) to 10 s (80 k-points) on 4 vCPUs (AMD EPYC), summing to 33 s.", "r²SCAN relaxation, 2 runs (12 atoms): 6 s (75 k-points, 5 steps) and 6 s (32 k-points, 6 steps) on 4 vCPUs (AMD EPYC).", "r²SCAN relaxation (120 atoms, 2×2×2 k-mesh, 5 steps): 92 s on 16 vCPUs (Intel Xeon).", "r²SCAN single point with band energies, 4 runs (12 atoms): from 2 s (10 k-points, bands at 2 k-points) to 7 s (75 k-points, bands at 80 k-points) on 4 vCPUs (AMD EPYC), summing to 18 s.", "r²SCAN single point with band energies (120 atoms, 1 k-point, bands at 5 k-points): 46 s on 16 vCPUs (Intel Xeon).", "The learned potential PET-MAD, relaxations of the shaken end members, with the choice of their supercell (120 atoms): 68 s on 4 vCPUs (AMD EPYC).", "HSE06 single point with band energies, 4 runs (12 atoms, bands at 2 k-points): from 7 s to 23 s (both of those: 32 k-points) on 16 vCPUs (AMD EPYC), summing to 55 s.", "icet and the learned potential PET-MAD, search for a special quasirandom structure, and its relaxation to start DFT from (120 atoms): 85 s on 4 vCPUs (AMD EPYC).", "r²SCAN+SOC single point with band energies, 2 runs (12 atoms, 10 k-points, bands at 2 k-points): 5 to 11 s each on 4 vCPUs (AMD EPYC).", "HSE06 single point with unfolded bands (120 atoms, 1 k-point, bands at 2 k-points): 36 min on 16 vCPUs (Intel Xeon).", "Together these used 11 vCPU-hours.", "Its runs, timed or not, include those on its pure end members."]}}